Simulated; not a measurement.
{"fragment": "Ta(NH2)(HI)I3", "formula": "TaH3NI4", "face": "ε-TaN(10-11)", "about": "Part of a network of reactions for the thermal atomic layer deposition of TaN on itself. The slab was cut from the crystal at rev-vdW-DF2's lattice (a = 5.210, c = 2.913 Å), and is 9.2 Å thick, with its lowest 58% of atoms held and N outermost. In rev-vdW-DF2 it had the lowest surface energy of 12 endings with the film's own formula, of 4 low-index faces that aren't polar, each in its smallest cell. In rev-vdW-DF2's tests of this slab with Cl, CO and an adatom, a finer k-mesh than the energies' moved an energy of adsorption by up to 0.02 eV (0.7%), a wider cell (where the site was the same) by 0.006 eV (0.3%), and more held layers by 0.03 eV (1.1%), where the percentages are of those energies' mean size. Vibrations are taken on a rigid slab, so by the reduced mass the stretch of a bond to one of its N, other than H's, can be a quarter or more too low. The film is taken to be this form of the crystal, though it may grow in another, or be amorphous.", "method": "Plane-wave PAW DFT. rev-vdW-DF2 made the structures and vibrations, from starts that learned potentials proposed, and r²SCAN+rVV10, optB88-vdW and RPBE are single points on those structures. optB88-vdW is close kin to rev-vdW-DF2, so their agreement shows little, and RPBE has no dispersion, so it binds large fragments too weakly. A star marks what is adsorbed. Each fragment is alone in its cell on a clean face, where a film that grows is crowded and rough. Energies are electronic, with no zero-point energy unless they say so. The slab is Ta48N48, with its lowest 56 atoms held, in a cell of 1.12 nm² by 27.5 Å, with a dipole correction. Its k-mesh is 2×2 shifted for structures and 3×3 shifted for energies, which are extrapolated from a Gaussian smearing of 0.2 eV. Each energy had a search for lower electronic states. rev-vdW-DF2's also tested for a magnet, and the other methods have spin only where it found one. Free molecules and solids were relaxed in rev-vdW-DF2 too, in cells and meshes of their own, and each method has one cutoff for them and the slab. Atoms count as bonded within 1.22 times the sum of their covalent radii plus 0.1 Å, and hollows of different stacking aren't told apart. Wavenumbers are with the slab held still, so by the reduced mass the stretch of a bond to one of its atoms is too low, by up to about half where that atom is much the lighter.", "search": "The learned potential PET-MAD relaxed 112 starts, which were made by docking it at random sites. It then tried 96 changes to the lowest. Another learned potential relaxed 144 more starts. DFT relaxed 5 of the proposed structures.", "known_errors": ["Against 9 binding energies of H, O and small molecules on Ru, Rh and Ir, derived from measurements, the mean absolute error was 0.33 eV (29% of the mean size) in rev-vdW-DF2, 0.49 (43%) in r²SCAN+rVV10, 0.33 (29%) in optB88-vdW and 0.29 (25%) in RPBE. In rev-vdW-DF2, all of them were too strong. RPBE's error is mostly that of NH₃ and two alkanes, which it binds too weakly or not at all. In rev-vdW-DF2, 7 differences between them of over 0.2 eV (0.61 on average) were 25% off, and 100% had the right sign. So rev-vdW-DF2 missed our pass mark (0.2 eV and 25%, with differences under 50% off and 85% right in sign). Trends between faces are barely tested. No measured case had a halogen, a precursor or a large ligand, or was on Mo or a compound.", "In all 26 whole reactions that were checked against tabulated enthalpies (of metal halides, carbonyls and RuO₄), all four methods put the way from the gaseous precursor to the film too far uphill, by a mean 1.6 to 1.9 eV a molecule (47% to 57% of the mean size). Their spread doesn't show this error, and how it's shared among the steps is unknown.", "A random 75 early fragments were searched again, about three times as hard and from another seed. In rev-vdW-DF2 that found a state over 0.1 eV lower (3% of a mean formation energy) in 6 of them, by at most 0.8 eV. The larger ones among them had had about 50 to 65 starts on PET-MAD, where later ones have 112."], "first_starts_that_became_something_else_on_PET-MAD": {"Ta(NH2)I3* + H* + I*": 29, "Ta(NH2)I2* + H* + 2 I*": 27, "Ta(NH2)(HI)I* + 2 I*": 9, "Ta(NH2)I2* + HI* + I*": 6, "others": 25}, "formation_energy_eV": {"reaction": "Ta(solid) + 4 HI(g) + NH3(g) → Ta(NH2)(HI)I3* + 2 H2(g)", "rev-vdW-DF2": -7.47, "r²SCAN+rVV10": -8.12, "optB88-vdW": -7.86, "RPBE": -5.03, "range": "3.09 eV, 43% of their mean size (0.65 eV without RPBE)", "signs": "agree"}, "in_rev-vdW-DF2": {"bonded": "Ta to 1 N and 2 Ta; I to 1 Ta (×2); N to 1 Ta", "bonds_to_the_slab_Å": {"Ta1–N(s)": [1.95], "Ta1–Ta(s)": [2.96, 3.03], "I5–Ta(s)": [3.0], "I6–Ta(s)": [2.87], "N7–Ta(s)": [2.21]}, "own_bonds_Å": {"Ta1–I2": 3.06, "I2–H3": 1.66, "Ta1–I4": 3.03, "Ta1–I5": 3.0, "Ta1–I6": 2.9, "Ta1–N7": 2.15, "N7–H8": 1.03, "N7–H9": 1.03}, "bader_charge_e": -0.45, "bader_charges_e": {"Ta1": 1.59, "I2": 0.1, "H3": -0.07, "I4": -0.5, "I5": -0.51, "I6": -0.51, "N7": -1.29, "H8": 0.37, "H9": 0.37}, "work_function_eV": {"clean": 4.28, "with_it": 3.82}, "d_band_centre_of_the_bonded_atoms_when_clean_eV": 0.86, "largest_move_of_a_slab_atom_Å": 0.16, "wavenumbers_cm-1": "24 25 30 35 53 55 65 75 77 88 99 105 114 132 189 221 271 377 432 498 634 728 797 1488 2030 3311 3390", "poses_and_their_eV_above_it_on_the_structures_mesh": [["Ta to 1 N and 2 Ta; I to 1 Ta (×2); N to 1 Ta", 0.0], ["Ta to 1 N and 2 Ta; I to 1 Ta (×3); N to 2 Ta", 0.56]], "structure_Å": "Ta1 0.00 0.00 1.58; I2 -0.07 -0.08 4.64; H3 -0.96 1.21 5.15; I4 1.52 -2.42 2.59; I5 2.70 1.19 2.09; I6 -1.85 2.18 2.04; N7 -1.55 -1.49 1.63; H8 -1.35 -2.28 2.26; H9 -2.53 -1.22 1.75; Ta(s) 0.16 0.72 -1.29; Ta(s) -1.14 -1.88 -0.50; N(s) 0.68 -0.87 -0.02; Ta(s) 4.20 0.76 -0.48; Ta(s) -1.08 3.28 -0.49"}, "doubts": ["Some of these results are doubtful; see the notes after them."], "notes_on_the_results": {"doubts": ["In DFT 3 of its 5 starts didn't stay whole, and the lowest of those became Ta(NH2)(HI)I2* + I*, so this minimum may be a high and short-lived one, whose energy is no guide to how strongly the face binds it."]}, "run_times": ["a search for a fragment's poses with the learned potential PET-MAD (105 atoms): 1,477 s on 16 vCPUs (Intel Xeon).", "relaxations with a learned potential, and not DFT (105 atoms): 31 s on one shared H100.", "rev-vdW-DF2 relaxation of a slab, 6 runs (96 to 105 atoms): 72 to 1,246 s each on 16 vCPUs (AMD EPYC, Intel Xeon).", "rev-vdW-DF2 single point on a slab, with a search for lower electronic states, 3 runs (96 to 105 atoms): 88 to 674 s each on 16 vCPUs (AMD EPYC, Intel Xeon).", "r²SCAN+rVV10 single point on a slab, with a search for lower electronic states, 2 runs (96 to 105 atoms): 280 to 290 s each on 16 vCPUs (AMD EPYC, Intel Xeon).", "optB88-vdW single point on a slab, with a search for lower electronic states, 2 runs (96 to 105 atoms): 115 to 127 s each on 16 vCPUs (AMD EPYC, Intel Xeon).", "RPBE single point on a slab, with a search for lower electronic states, 2 runs (96 to 105 atoms): 103 to 112 s each on 16 vCPUs (AMD EPYC, Intel Xeon).", "rev-vdW-DF2 force constants of an adsorbate by finite differences in the DFT code, 2 runs (105 atoms): 2,016 to 2,364 s each on 16 vCPUs (Intel Xeon)."]}